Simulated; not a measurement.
{"material": "Im-3m Ta(110) on Cmce CoGe₂(201)", "family": "joints between two conductors", "design": {"substrate": "CoGe2", "film": "Ta", "fit": 1}, "method": "One abrupt interface between two stoichiometric slabs in vacuum, at 0 K, with the film strained to the substrate. Indices are on the axes of each space group's standard setting. Each crystal was relaxed beforehand in r²SCAN+rVV10 in VASP. The learned potential PET-MAD ranked its faces and endings, and with D3 chose the arrangement, and but for magnetic metals and some other magnets set the film's thinning and inner displacements and each slab's far face, which DFT holds as they are. r²SCAN+rVV10 in our DFT code (PAW, 480 eV, dipole correction) relaxed up to 6 Å on each side of the interface, and the same atoms of each slab alone, for up to three pairs of endings. The values are those of the pair with the highest work of separation less the cost of its two cuts, which is the potential's less what the bare slabs gain in DFT.", "check_against_measurements": {"summary": "The works were compared with published values for 30 pairs. The 6 pairs of solid elements, whose values rest on estimated surface energies, were 0.27 J/m² off (root mean square), but the 24 of a metal on a carbide, nitride or boride, mostly measured as liquid drops and then raised by 28% (the median by which the solid metals' calculated surface energies exceed their liquids' measured surface tensions), were 1.3 J/m² too high on average, and their differences hardly beat predicting none (1.15 against 1.26 J/m²). The work functions of 41 faces, nearly all of elements, were 0.31 eV off, and 0.11 eV too low on average. Works between other compounds, and the distance, are unchecked. About a fifth of the library was added after this comparison: most of its magnets, ordered alloys and semimetals, every crystal of over 24 atoms, and those with Pr, Nd or a noble gas.", "properties": {"work of separation": {"bar": "missed, with an error in a change of 1.18 J/m², against a bar of 0.45 and 1.44 for predicting no change", "least_change_taken_as_resolved": "1.45 J/m²"}, "contact potential": {"bar": "missed, with an error in a change of 0.41 eV, against a bar of 0.30 and 0.82 for predicting no change", "least_change_taken_as_resolved": "0.45 eV"}}}, "warnings": ["Nothing tests whether the two crystals would react, or whether this interface could be grown. Other faces, endings or oxygen contents can give very different values."], "substrate": {"formula": "CoGe2", "space_group": "Cmce", "lattice_lengths_A": [10.748, 5.582, 5.584], "face": "(201)", "cells_in_the_ending": 1, "outer_planes_before_relaxing": "CoGe, CoGe₂ at 0.4 Å, Ge at 0.7 Å, CoGe at 2.1 Å", "bare_work_function_eV": 4.83}, "film": {"formula": "Ta", "space_group": "Im-3m", "lattice_lengths_A": [3.294, 3.294, 3.294], "face": "(110)", "cells_in_the_ending": 1, "outer_planes_before_relaxing": "Ta, Ta at 2.3 Å", "note": "The lattice lengths are the unstrained crystal's, and the bare levels the strained film's.", "bare_work_function_eV": 5.1}, "fit": "6 cells of Ta(110) on 1 of CoGe₂(201), with [1-1-1] along [010], in 43.3 Å² and 66 atoms; the film is strained by −2.2% and −4.0% in the plane and +3.4% along its normal", "values": {"work_of_separation_J_per_m2": 4.14, "shortest_distance_across_A": 2.48, "contact_potential_eV": 0.27}, "standard_errors": {}, "definitions": {"work_of_separation_J_per_m2": "The energy to part the interface into two relaxed slabs, with the film still strained.", "shortest_distance_across_A": "The shortest distance between an atom of the substrate and one of the film.", "contact_potential_eV": "The film's work function less the substrate's, on the bare faces that join."}, "search": ["the learned potential PET-MAD, with D3's dispersion, relaxed 32 placings, and has a work of separation of 4.22 J/m² for this one", "CoGe₂ ends, before relaxing and in one cell of its face, in CoGe, CoGe₂ at 0.4 Å, Ge at 0.7 Å, CoGe at 2.1 Å"], "other_endings": [], "bonding": "shortest distance across 2.48 Å (Ta–Co, the film's atom first); contacts within 1.17 times their covalent radii and 0.7 Å of both atoms' shortest: Ta–Co 11.6 per nm² at 2.48–3.02 Å, Ta–Ge 27.7 per nm² at 2.62–2.99 Å", "structure": {"cell_A": [[5.582, 0.0, 0.0], [-2.791, 7.75, 0.0], [0.0, 0.0, 35.84]], "symbols": "Ge Co Ge Ge Co Ge Ge Co Ge Ge Co Ge Ge Co Ge Ge Co Ge Ge Co Ge Ge Co Ge Ge Co Ge Ge Co Ge Ge Co Ge Ge Co Ge Ta Ta Ta Ta Ta Ta Ta Ta Ta Ta Ta Ta Ta Ta Ta Ta Ta Ta Ta Ta Ta Ta Ta Ta Ta Ta Ta Ta Ta Ta", "substrate_atoms": 36, "positions_from_the_learned_potential_A": [[1.52, 4.34, 7.08], [0.05, 2.55, 7.41], [4.19, 0.6, 7.31], [1.39, 0.56, 7.35], [2.77, 6.34, 7.51], [-1.1, 4.68, 7.55], [0.82, 6.12, 8.87], [2.78, 4.53, 9.3], [4.18, 2.55, 9.26], [1.43, 2.55, 9.29], [2.79, 0.57, 9.41], [-1.92, 6.81, 9.62], [4.71, 0.32, 10.88], [-0.01, 6.55, 11.18], [-1.41, 4.56, 11.22], [1.37, 4.58, 11.23], [-0.01, 2.58, 11.27], [1.91, 1.08, 11.59], [3.67, 2.37, 12.79], [0.0, 0.83, 13.07], [-1.4, 6.58, 13.14], [1.41, 6.58, 13.14], [2.78, 4.61, 13.24], [0.89, 3.08, 13.53], [-0.86, 4.38, 14.78], [2.83, 2.83, 15.04], [1.39, 0.82, 15.07], [4.22, 0.87, 15.0], [-0.02, 6.61, 15.07], [1.92, 5.07, 15.51], [-2.01, 6.19, 16.94], [0.06, 5.0, 17.07], [1.5, 2.86, 17.03], [4.37, 2.87, 16.99], [0.05, 0.75, 17.05], [0.71, 7.4, 17.14], [3.91, 4.29, 28.76], [-0.74, 3.0, 26.47], [3.91, 4.29, 24.04], [-0.74, 3.0, 21.63], [3.89, 4.32, 19.24], [1.12, 4.29, 28.76], [2.05, 3.0, 26.47], [1.11, 4.29, 24.04], [2.05, 2.98, 21.6], [1.09, 4.29, 19.3], [0.19, 1.71, 28.76], [1.12, 0.41, 26.47], [0.18, 1.7, 24.04], [1.11, 0.4, 21.64], [0.17, 1.71, 19.32], [2.05, 6.87, 28.76], [2.98, 5.58, 26.47], [2.05, 6.87, 24.04], [2.97, 5.58, 21.64], [2.08, 6.82, 19.29], [2.98, 1.71, 28.76], [3.91, 0.41, 26.47], [2.98, 1.7, 24.04], [3.9, 0.42, 21.6], [2.97, 1.7, 19.12], [-0.74, 6.87, 28.76], [0.19, 5.58, 26.47], [-0.75, 6.87, 24.04], [0.18, 5.58, 21.65], [-0.75, 6.87, 19.26]], "relaxed_positions_A": [[1.52, 4.34, 7.08], [0.05, 2.55, 7.41], [4.19, 0.6, 7.31], [1.39, 0.56, 7.35], [2.77, 6.34, 7.51], [-1.1, 4.68, 7.55], [0.82, 6.12, 8.87], [2.78, 4.53, 9.3], [4.18, 2.55, 9.26], [1.43, 2.55, 9.29], [2.79, 0.57, 9.41], [-1.92, 6.81, 9.62], [4.71, 0.32, 10.88], [-0.01, 6.55, 11.18], [-1.41, 4.56, 11.22], [1.37, 4.58, 11.23], [-0.01, 2.58, 11.27], [1.91, 1.08, 11.59], [3.67, 2.35, 12.79], [-0.0, 0.82, 13.07], [-1.41, 6.56, 13.15], [1.4, 6.55, 13.16], [2.77, 4.57, 13.26], [0.88, 3.05, 13.54], [-0.87, 4.34, 14.79], [2.82, 2.8, 15.06], [1.38, 0.78, 15.09], [4.19, 0.83, 15.0], [-0.03, 6.55, 15.11], [1.91, 5.04, 15.54], [-1.98, 6.17, 16.95], [0.07, 4.93, 17.11], [1.49, 2.78, 17.05], [4.36, 2.81, 17.01], [0.02, 0.68, 17.09], [0.71, 7.33, 17.18], [3.94, 4.27, 28.83], [-0.71, 2.98, 26.54], [3.94, 4.27, 24.11], [-0.73, 2.97, 21.69], [3.93, 4.3, 19.27], [1.15, 4.27, 28.83], [2.08, 2.98, 26.54], [1.15, 4.27, 24.11], [2.07, 2.96, 21.68], [1.13, 4.26, 19.33], [0.22, 1.69, 28.83], [1.15, 0.4, 26.54], [0.22, 1.68, 24.11], [1.14, 0.38, 21.71], [0.22, 1.68, 19.35], [2.08, 6.86, 28.83], [3.01, 5.56, 26.54], [2.08, 6.85, 24.11], [3.01, 5.55, 21.72], [2.11, 6.79, 19.32], [3.01, 1.69, 28.83], [3.94, 0.4, 26.54], [3.01, 1.68, 24.11], [3.93, 0.39, 21.67], [3.02, 1.67, 19.18], [-0.71, 6.86, 28.83], [0.22, 5.56, 26.54], [-0.71, 6.85, 24.11], [0.21, 5.55, 21.72], [-0.73, 6.84, 19.32]], "largest_force_eV_per_A": 0.019}, "run_times": ["structure search with the learned potential PET-MAD and D3 (66 atoms): 120 s on 16 vCPUs (AMD EPYC).", "r²SCAN+rVV10 relaxation of a slab in our DFT code, 3 runs (30 to 66 atoms): 59 to 183 s each on 16 vCPUs (AMD EPYC, Intel Xeon).", "r²SCAN+rVV10 single point of a slab in our DFT code, 3 runs (30 to 66 atoms): 26 to 185 s each on 16 vCPUs (AMD EPYC, Intel Xeon)."]}